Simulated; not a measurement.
{"formula": "K2Ti(O2)F4·H2O", "space_group": "P2_1/c", "property": "band gap", "method": {"name": "HSE06, without phonons or spin–orbit coupling, but for the values that name the coupling", "program": "dft"}, "notes": ["HSE06's band edges were sought on its k-mesh, at points where the ground state's bands lie at or near their edges, and where its own levels pointed to a narrower gap. So a place that symmetry doesn't fix is usually taken from those bands, and is only rough.", "Coordinates of k are in the reciprocal axes of the conventional cell."], "values": {"band_gap_eV": 4.51, "gap_type": "indirect, but nearly direct", "valence_top_at": "Γ", "conduction_bottom_at": "near k = (0.28, 0, −0.33)", "least_direct_gap_eV": 4.52, "least_direct_gap_at": "Γ", "band_gap_with_spin_orbit_eV": 4.51}, "structure": {"cell": {"a": 5.976, "b": 14.224, "c": 8.445, "beta": 119.38}, "sites": [["K", "4e", 0.1932, 0.2124, 0.2887], ["K", "4e", 0.2367, 0.589, 0.7948], ["Ti", "4e", 0.4345, 0.598, 0.3664], ["O", "4e", 0.1634, 0.1318, 0.5924], ["O", "4e", 0.3319, 0.7181, 0.265], ["O", "4e", 0.3369, 0.7089, 0.4383], ["H", "4e", 0.0553, 0.0931, 0.4876], ["H", "4e", 0.2671, 0.0882, 0.6893], ["F", "4e", 0.0944, 0.5474, 0.2383], ["F", "4e", 0.2116, 0.1251, -0.0007], ["F", "4e", 0.4586, 0.5473, 0.5996], ["F", "4e", 0.4734, 0.5731, 0.1553]], "relaxed_in": "r²SCAN", "starting_structure": "a measured one from the Crystallography Open Database"}, "ground_state": {"method": "r²SCAN", "program": "dft", "energy_above_hull_meV_per_atom": 66, "band_gap_eV": 3.04, "magnetic_order": "none"}, "notes_on_the_results": {"notes": ["Spin–orbit coupling doesn't change the gap in r²SCAN on this structure, and so is taken not to change HSE06's."], "on_the_method": {"known_error": "In our tests on 35 oxides of early transition metals to which it gave over 4 eV, HSE06's gap was always wider than the measured one, mostly an edge of absorption, by 1.0 eV on average."}}, "run_times": {"this_property": ["HSE06 single point with band energies (48 atoms, 12 k-points, bands at 7 k-points): 29 s on 32 vCPUs (AMD EPYC).", "r²SCAN+SOC single point with band energies (48 atoms, 18 k-points, with a search for the band edges over many further k-points): 24 s on 16 vCPUs (AMD EPYC).", "Together these used 22 vCPU-minutes.", "Of these, the runs added for a study of the band edges with spin–orbit coupling (methods run: r²SCAN+SOC) used 6.4 vCPU-minutes.", "A calculation may also rest on runs that weren't added for it."]}}